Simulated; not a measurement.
{"formula": "Zr2TaC2", "space_group": "C2/c", "property": "Bader charges", "method": {"name": "r²SCAN, with Bader's analysis of the density", "program": "our DFT code", "known_error": "In our tests on over 100 crystals, our DFT code's and VASP's mean charges of an element differed by 0.01 e in the median, and by about 0.3 e at most, in perchlorates, where our DFT code's match a calculation with all the electrons."}, "notes": ["A Bader charge is not an oxidation state: in a salt it's usually smaller, and in an alloy it also counts how the atoms share the space.", "Our own script averages the atoms' charges, and gives any maximum of the density on a bond between two like atoms of a non-metal or metalloid to those atoms.", "Electrons between the atoms, as in an electride, count as an atom's unless the density has a maximum there.", "The values leave out spin–orbit coupling."], "structure": {"cell": {"a": 5.589, "b": 9.951, "c": 5.581, "beta": 107.77}, "sites": [["Zr", "4e", 0, 0.0766, 0.25], ["Zr", "4e", 0, 0.7542, 0.25], ["Ta", "4e", 0, 0.4403, 0.25], ["C", "8f", 0.2377, 0.4188, 0.0005]], "relaxed_in": "r²SCAN", "starting_structure": "a calculated one from the Alexandria database"}, "values": {"mean_charges_e": {"Zr": 1.58, "Ta": 1.14, "C": -2.15}, "mean_basin_volumes_Å3": {"Zr": 14.5, "Ta": 17.3, "C": 13.7}}, "ground_state": {"method": "r²SCAN", "program": "our DFT code", "energy_above_hull_meV_per_atom": 48, "magnetic_order": "none"}, "run_times": {"this_property": ["Our DFT code, r²SCAN single point with Bader charges (10 atoms, 600 k-points): 12 s on 16 vCPUs (AMD EPYC)."]}}